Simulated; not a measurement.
{"formula": "Nb2IrGa3", "space_group": "P6_3/mmc", "property": "Mössbauer parameters", "of": {"nucleus": "193Ir"}, "method": {"name": "r²SCAN", "program": "dft", "known_error": "These runs use's own PAW data, which differ from the ground state's."}, "notes": ["Spin–orbit coupling is left out, which can move the gradients at and beside Ir. In our tests it moved some heavy elements' by next to nothing, and Bi's in Bi₂Se₃ by over half."], "structure": {"cell": {"a": 5.148, "c": 8.013}, "sites": [["Nb", "4f", "1/3", "2/3", 0.0737], ["Ir", "2a", 0, 0, 0], ["Ga", "6h", 0.8282, 0.6564, 0.25]], "relaxed_in": "r²SCAN", "starting_structure": "a calculated one from the Alexandria database"}, "values": {"sites": {"Ir": {"isomer_shift_mm_per_s": 0.03, "quadrupole_splitting_mm_per_s": 0.39, "Vzz_1e21_V_per_m2": 2.51, "asymmetry": 0, "Vzz_axis": "along c"}}}, "ground_state": {"method": "r²SCAN", "program": "dft", "energy_above_hull_meV_per_atom": 0, "magnetic_order": "none"}, "notes_on_the_results": {"notes": ["The parameters are for atoms at rest. Velocities are for the γ ray of 73 keV. The splitting has the sign of eQVzz, for the ground level's tabulated quadrupole moment Q of +751 mb (Stone, IAEA, INDC(NDS)-0833, 2021).", "By Löwdin's projections in the DFT code, Ir's d orbitals hold 8.04 electrons, and dxy + dx²−y² − (dxz + dyz)/2 − dz² is −0.11, with z along the axis of Vzz. These counts move charge from anions to cations, so they compare only between sites with like neighbours, and to about 0.03 electron. A positive imbalance makes Vzz more positive, but uneven p orbitals, which aren't counted, often outweigh it.", "The isomer shift is against Ir metal, from the density at the nucleus by a straight line that is fitted to the measured shifts of 7 sites. So few sites make the known error itself unsure, and five of them are complex ions, which we calculated in salts of our own choice."]}, "run_times": {"this_property": ["r²SCAN single point with electric field gradients (12 atoms, 1,176 k-points): 28 s on 4 vCPUs (Intel Xeon).", "r²SCAN single point with electric field gradients on a coarser k-mesh as a check (12 atoms, 600 k-points): 82 s on 4 vCPUs (Intel Xeon).", "r²SCAN single point (12 atoms, 600 k-points): 31 s on 4 vCPUs (AMD EPYC).", "Together these used 9.4 vCPU-minutes."]}}